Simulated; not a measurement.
{"formula": "CaPdGa4", "space_group": "Cmcm", "property": "plasma frequency and Fermi velocity", "method": {"name": "r²SCAN", "program": "The DFT code and BoltzTraP2 26.3.1", "known_error": "In our tests on 28 metals, its plasma frequencies missed the measured ones by 13% in the median and were mostly too high, most of all in the magnets Fe and FeSn, at 1.7 and 2.6 times the measured."}, "notes": ["BoltzTraP2 interpolated the bands from 7740 irreducible k-points. The sums over the Fermi surface are at 300 K, without spin–orbit coupling. The plasma frequency is Drude's, unscreened. All electrons are taken to have one mean free path λ, which isn't calculated. Correlations that make electrons heavier are left out."], "structure": {"cell": {"a": 4.244, "b": 15.487, "c": 6.726}, "sites": [["Ca", "4c", 0, 0.3744, 0.25], ["Pd", "4c", 0, 0.722, 0.25], ["Ga", "4a", 0, 0, 0], ["Ga", "4c", 0, 0.5625, 0.25], ["Ga", "8f", 0, 0.1775, 0.0522]], "relaxed_in": "r²SCAN", "starting_structure": "a calculated one from the Alexandria database"}, "values": {"plasma_frequency_eV": 5.32, "rms_fermi_velocity_1e5_m_per_s": 7.99, "resistivity_times_mean_free_path_1e-16_ohm_m2": 14.7, "lowest_plasma_frequency_eV": 4.5, "highest_plasma_frequency_eV": 6.2, "resistivity_times_mean_free_path_along_best_axis_1e-16_ohm_m2": 11.2, "resistivity_times_mean_free_path_along_worst_axis_1e-16_ohm_m2": 18.9}, "ground_state": {"method": "r²SCAN", "program": "dft", "energy_above_hull_meV_per_atom": 45, "magnetic_order": "none"}, "notes_on_the_results": {"notes": ["The plasma frequency is 6.20 eV along a, 5.12 along c and 4.50 along b, with a root mean square of 5.32. On their own k-mesh, these sums have 0.31 states per eV and atom at the Fermi level.", "The resistivity times λ is 11.2 × 10⁻¹⁶ Ω m² along a, 16.2 along c and 18.9 along b, with a harmonic mean of 14.7."]}, "run_times": {"this_property": ["r²SCAN single point with band energies, 16 runs (12 atoms, 216 k-points): from 12 s (bands at 80 k-points) to 46 s (bands at 1,548 k-points) on 16 vCPUs (AMD EPYC), summing to 8.2 min.", "BoltzTraP2, band interpolation and Boltzmann transport, 5 runs (12 atoms, 6 bands): from 7 s (80 irreducible k-points) to 61 s (2,882 irreducible k-points) on 4 vCPUs (AMD EPYC), summing to 98 s.", "BoltzTraP2, band interpolation and Boltzmann transport (12 atoms, 6 bands, 7,740 irreducible k-points): 6.8 min on 32 vCPUs (AMD EPYC).", "Together these used 5.9 vCPU-hours."]}}